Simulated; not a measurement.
{"formula": "SrCaSe2", "space_group": "P4/nmm", "property": "orbital make-up of the electronic states", "method": {"name": "r²SCAN+rVV10, with Löwdin's projections of the states", "program": "our DFT code", "known_error": "In our tests on 61 crystals, our DFT code and VASP agreed within 0.05 eV on a centre and 1 point on a share nine times in ten, but another choice of orbitals often changes a share by 10 to 60% of itself, and typically moves a centre by 0.1 eV, or by 0.3 for an early metal's d and 0.7 for a metal's p."}, "notes": ["Our DFT code projects the states on free atoms' orbitals, made orthogonal by Löwdin's method, and our own script averages over energy, so counts and shares are approximate.", "A shell's centre is the mean energy of the middle 80% of its filled states, over all its element's atoms, and its marks are the means around their 10% and 90% points. Its count includes its share of the bonds, so a formally empty shell has one too.", "Energies are from the valence-band top, and states are counted down to −17 eV. A shell may have gaps between its marks, so its centre is a mean and needn't be a level. Weight in a distant band can pull a mark far out, and the centre too.", "The shares of the highest filled and the lowest empty state are means over any states that are degenerate with them. Those within 0.3 eV can differ, since a flatter band nearby can outweigh that state.", "The rest of the states lies in shells that aren't named, such as most elements' outer s, or in no orbital, as between the atoms. Most metals' empty p shells aren't projected on, so their neighbours' counts and shares take in part of that weight.", "The empty d shells of Sr and Ca are projected on for the shares, and not for the counts.", "The d shells of Sr and Ca are wide enough to take in part of the neighbours' states, so their weight in the filled states can be too high.", "These states are calculated without spin–orbit coupling, which would split Se 4p.", "The remaining notes are on the crystal's structure and ground state.", "The gap in r²SCAN+rVV10 is typically 20 to 30% too narrow, by our tests."], "caution": "The crystal's structure or ground state is in some doubt; see the notes after the results.", "structure": {"origin_choice": 2, "cell": {"a": 4.31, "c": 12.135}, "sites": [["Sr", "2c", 0.25, 0.25, 0.1284], ["Ca", "2c", 0.25, 0.25, 0.6216], ["Se", "2c", 0.25, 0.25, 0.3809], ["Se", "2c", 0.25, 0.25, 0.8688]], "relaxed_in": "r²SCAN+rVV10", "starting_structure": "a calculated one from the Open Quantum Materials Database"}, "values": {"filled_shells": {"Se 4p": {"electrons_per_atom": 5.5, "centre_eV": -1.35, "lower_mark_eV": -2.4, "upper_mark_eV": -0.7}}, "shares_within_0.3_eV_of_the_valence_band_top_percent": {"Se 4p": 94, "Sr 4d": 3, "Ca 3d": 2, "the rest": 1}, "shares_within_0.3_eV_of_the_conduction_band_bottom_percent": {"Sr 4d": 57, "Ca 3d": 37, "Se 4p": 2, "the rest": 4}, "shares_of_the_highest_filled_state_percent": {"Se 4p": 99, "the rest": 1}, "shares_of_the_lowest_empty_state_percent": {"Sr 4d": 62, "Ca 3d": 34, "the rest": 3}}, "ground_state": {"method": "r²SCAN+rVV10", "program": "our DFT code", "energy_above_hull_meV_per_atom": 20, "magnetic_order": "none"}, "notes_on_the_results": {"notes": ["The remaining notes are on the crystal's structure and ground state.", "Another structure of this formula, one from Alexandria in space group R-3m, lies 10 meV per atom below the crystal."]}, "run_times": {"this_property": ["Our DFT code, r²SCAN+rVV10 single point with density of states, 2 runs (8 atoms, 108 k-points, 845-point k-mesh for the density of states): 11 to 13 s each on 16 vCPUs (AMD EPYC).", "Of these, the runs added for the analysis of the shells (methods run: r²SCAN+rVV10) used 2.9 vCPU-minutes.", "Of these, the runs added for the analysis of the band edges (methods run: r²SCAN+rVV10) used 3.5 vCPU-minutes.", "A calculation may also rest on runs that weren't added for it."]}}